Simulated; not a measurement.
{"formula": "PdAg4Au5", "space_group": "P4/mmm", "property": "electric field gradients and quadrupole couplings", "method": {"name": "r²SCAN", "program": "our DFT code", "known_error": "These runs use's own PAW data, which differ from the ground state's."}, "notes": ["The gradients are for atoms at rest. Vzz is the tensor's principal value of largest size. A coupling is the size of eQVzz/h, for the isotope's tabulated quadrupole moment Q (Stone, IAEA, INDC(NDS)-0833, 2021). A site's number counts its element's sites in the structure's order.", "Spin–orbit coupling is left out, which can move the gradients at and beside Au. In our tests it moved some heavy elements' by next to nothing, and Bi's in Bi₂Se₃ by over half."], "caution": "Some of these results are doubtful; see the notes after them.", "values": {"sites": {"Pd": {"Vzz_1e21_V_per_m2": 0.31, "asymmetry": 0.0, "isotope": "105Pd", "quadrupole_coupling_size_MHz": 5.02, "highest_NQR_line_MHz": 1.51}, "Ag1": {"Vzz_1e21_V_per_m2": -2.22, "asymmetry": 0.0}, "Ag2": {"Vzz_1e21_V_per_m2": -2.26, "asymmetry": 0.0}, "Au1": {"Vzz_1e21_V_per_m2": 5.32, "asymmetry": 0.0, "Vzz_axis": "along c", "isotope": "197Au", "quadrupole_coupling_size_MHz": 70.3, "highest_NQR_line_MHz": 35.2}, "Au2": {"Vzz_1e21_V_per_m2": 3.04, "asymmetry": 0.0, "Vzz_axis": "along c", "isotope": "197Au", "quadrupole_coupling_size_MHz": 40.2, "highest_NQR_line_MHz": 20.1}, "Au3": {"Vzz_1e21_V_per_m2": 5.43, "asymmetry": 0.0, "Vzz_axis": "along c", "isotope": "197Au", "quadrupole_coupling_size_MHz": 71.8, "highest_NQR_line_MHz": 35.9}}}, "structure": {"cell": {"a": 2.902, "c": 20.331}, "sites": [["Pd", "1a", 0, 0, 0], ["Ag", "2g", 0, 0, 0.1953], ["Ag", "2g", 0, 0, 0.3985], ["Au", "1d", 0.5, 0.5, 0.5], ["Au", "2h", 0.5, 0.5, 0.0949], ["Au", "2h", 0.5, 0.5, 0.2969]], "relaxed_in": "r²SCAN", "starting_structure": "a calculated one from the Alexandria database"}, "ground_state": {"method": "r²SCAN", "program": "our DFT code", "energy_above_hull_meV_per_atom": 6, "magnetic_order": "none"}, "notes_on_the_results": {"notes": ["At Au1, a coarser mesh of k-points changes the gradient by 9%.", "By Löwdin's projections in our DFT code, Au1's d orbitals hold 9.79 electrons, and dxy + dx²−y² − (dxz + dyz)/2 − dz² is −0.01, with z along the axis of Vzz; Au2's d orbitals hold 9.77 electrons, and dxy + dx²−y² − (dxz + dyz)/2 − dz² is −0.01, with z along the axis of Vzz; Au3's d orbitals hold 9.79 electrons, and dxy + dx²−y² − (dxz + dyz)/2 − dz² is −0.01, with z along the axis of Vzz. These counts move charge from anions to cations, so they compare only between sites with like neighbours, and to about 0.03 electron. A positive imbalance makes Vzz more positive, but uneven p orbitals, which aren't counted, often outweigh it.", "The gradient at Pd is what is left of large parts that cancel. In our repeats of gradients over 0.3 × 10²¹ V/m² that passed our other checks, our DFT code's and VASP's sizes differed by over a quarter at 3 of 36 sites of Pd.", "The gradient at Au1, Au2 and Au3 is less sure than the known error says. Those of linear gold(I) were 11 to 38% too small, and those of square-planar gold(III) up to 1.9 mm/s off, most of all where the measured one is near zero.", "At Pd, Ag1 and Ag2, a coarser mesh of k-points may change the gradient by up to a quarter, or by 0.04 × 10²¹ V/m² where it is small."]}, "run_times": {"this_property": ["Our DFT code, r²SCAN single point with electric field gradients (10 atoms, 2,352 k-points): 94 s on 4 vCPUs (Intel Xeon).", "Our DFT code, r²SCAN single point with electric field gradients on a coarser k-mesh as a check (10 atoms, 1,156 k-points): 42 s on 4 vCPUs (Intel Xeon).", "Our DFT code, r²SCAN single point (10 atoms, 576 k-points): 41 s on 4 vCPUs (AMD EPYC).", "Together these used 12 vCPU-minutes."]}}